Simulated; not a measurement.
{"series": "A metal's adatom takes a ligand from the terrace and desorbs (the element that it takes: Cl; the atoms of that element that it already has: 0; its other ligands, which are O atoms: 3; the atoms of that element on the cell's terrace: 6)", "what_changes": "the metal and its face", "about": "These values are gathered from the members' own records, and the series may have further members that aren't given here. A pair of members is compared in the methods that have both. The methods disagree on it if two put it in opposite orders, each by more than any stated margin, and it's otherwise too close to tell if one is within that margin. Signs are counted likewise. A percentage is null where the mean size is within the margin. Agreement between methods doesn't show that they're right.", "quantities": [{"quantity": "the barrier to the ligand's uptake, from the lowest earlier minimum, in eV"}, {"quantity": "the reaction energy of the ligand's uptake, to the lowest adsorbed product found, in eV", "methods_and_checks": ["Plane-wave PAW DFT on slabs in the DFT code, with no zero-point terms. A learned potential proposed the structures, r²SCAN+rVV10 converged them, and any other method is a single point on those. This sort of step hasn't been checked against measurements. In a related check of 14 measured bonds of H, O, Cl and I atoms to metals, r²SCAN+rVV10 overbound by a mean 12% (28% in the four with a halogen), where RPBE erred by 5%. RPBE has no dispersion term, so can put a state that dispersion binds, as it does a large adsorbed molecule, far too high. The methods' agreement is therefore also counted without it."]}, {"quantity": "the desorption energy of the lowest adsorbed product found, in eV", "methods_and_checks": ["Plane-wave PAW DFT on slabs in the DFT code, with no zero-point terms. A learned potential proposed the structures, r²SCAN+rVV10 converged them, and any other method is a single point on those. This sort of step hasn't been checked against measurements. In a related check of 14 measured bonds of H, O, Cl and I atoms to metals, r²SCAN+rVV10 overbound by a mean 12% (28% in the four with a halogen), where RPBE erred by 5%. RPBE has no dispersion term, so can put a state that dispersion binds, as it does a large adsorbed molecule, far too high. The methods' agreement is therefore also counted without it."], "agreement": {"margin": 0.03, "all methods but RPBE": {"on_each_pair's_order": {"agree": 3, "disagree": 0}}, "all methods": {"on_each_pair's_order": {"agree": 3, "disagree": 0}}, "rev-vdW-DF2 against r²SCAN+rVV10": {"on_each_pair's_order": {"agree": 3, "disagree": 0}, "mean_difference": -0.577, "mean_absolute_difference_as_percent_of_the_mean_size": 11.6}, "RPBE against r²SCAN+rVV10": {"on_each_pair's_order": {"agree": 3, "disagree": 0}, "mean_difference": -2.6, "mean_absolute_difference_as_percent_of_the_mean_size": 52.3}}}, {"quantity": "the reaction energy, to the product in the gas, in eV", "methods_and_checks": ["Plane-wave PAW DFT on slabs in the DFT code, with no zero-point terms. A learned potential proposed the structures, r²SCAN+rVV10 converged them, and any other method is a single point on those. This sort of step hasn't been checked against measurements. In a related check of 14 measured bonds of H, O, Cl and I atoms to metals, r²SCAN+rVV10 overbound by a mean 12% (28% in the four with a halogen), where RPBE erred by 5%. RPBE has no dispersion term, so can put a state that dispersion binds, as it does a large adsorbed molecule, far too high. The methods' agreement is therefore also counted without it."], "agreement": {"margin": 0.03, "all methods but RPBE": {"on_each_pair's_order": {"agree": 3, "disagree": 0}}, "all methods": {"on_each_pair's_order": {"agree": 2, "disagree": 1}}, "rev-vdW-DF2 against r²SCAN+rVV10": {"on_each_pair's_order": {"agree": 3, "disagree": 0}, "mean_difference": -0.61, "mean_absolute_difference_as_percent_of_the_mean_size": 11.8}, "RPBE against r²SCAN+rVV10": {"on_each_pair's_order": {"agree": 2, "disagree": 1}, "mean_difference": -2.76, "mean_absolute_difference_as_percent_of_the_mean_size": 53.3}}}]}